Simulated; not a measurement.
{"formula": "RbH2PO4·H2O", "space_group": "P2_1/c", "property": "Bader charges", "method": {"name": "r²SCAN, with Bader's analysis of the density", "program": "our DFT code", "known_error": "In our tests on over 100 crystals, our DFT code's and VASP's mean charges of an element differed by 0.01 e in the median, and by about 0.3 e at most, in perchlorates, where our DFT code's match a calculation with all the electrons."}, "notes": ["Sites are numbered by element in the order of the structure's list, and are given only where an element's atoms differ by 0.05 e or more.", "A Bader charge is not an oxidation state: in a salt it's usually smaller, and in an alloy it also counts how the atoms share the space.", "Our own script averages the atoms' charges, and gives any maximum of the density on a bond between two like atoms of a non-metal or metalloid to those atoms.", "The remaining notes are on the crystal's structure and ground state.", "The gap in r²SCAN is typically 20 to 30% too narrow, by our tests."], "structure": {"cell": {"a": 7.151, "b": 7.762, "c": 9.453, "beta": 104.15}, "sites": [["Rb", "4e", 0.1779, 0.2232, 0.0396], ["H", "4e", 0.0642, 0.5162, 0.2148], ["H", "4e", 0.1214, 0.5862, 0.7765], ["H", "4e", 0.3606, 0.6798, 0.4452], ["H", "4e", 0.4261, 0.5061, 0.8305], ["P", "4e", 0.3667, 0.7091, 0.1536], ["O", "4e", 0.0062, 0.5329, 0.7175], ["O", "4e", 0.2035, 0.5855, 0.1018], ["O", "4e", 0.3585, 0.6352, 0.5441], ["O", "4e", 0.3786, 0.7083, 0.8018], ["O", "4e", 0.432, 0.1219, 0.3449]], "relaxed_in": "r²SCAN", "starting_structure": "a calculated one from the Materials Project"}, "values": {"mean_charges_e": {"Rb": 0.91, "H": 0.64, "P": 3.86, "O": -1.46}, "charges_of_unlike_sites_e": {"H1": 0.63, "H2": 0.6, "H3": 0.66, "H4": 0.66, "O1": -1.26, "O2": -1.56, "O3": -1.47, "O4": -1.54, "O5": -1.48}, "mean_basin_volumes_Å3": {"Rb": 26.5, "H": 1.7, "P": 2.9, "O": 18.0}}, "ground_state": {"method": "r²SCAN", "program": "our DFT code", "energy_above_hull_meV_per_atom": 5, "magnetic_order": "none"}, "run_times": {"this_property": ["Our DFT code, r²SCAN single point with Bader charges (44 atoms, 72 k-points): 24 s on 16 vCPUs (AMD EPYC)."]}}